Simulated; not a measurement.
{"formula": "SrGa2S4", "space_group": "Fddd", "property": "electric field gradients and quadrupole couplings", "method": {"name": "r²SCAN", "program": "dft", "known_error": "In our tests on 74 crystals, 83 quadrupole couplings of various elements lay typically 10% from the measured ones, and within 25% four times in five, though small ones can be far off."}, "notes": ["The gradients are for atoms at rest. Vzz is the tensor's principal value of largest size. A coupling is the size of eQVzz/h, for the isotope's tabulated quadrupole moment Q (Stone, IAEA, INDC(NDS)-0833, 2021). A site's number counts its element's sites in the structure's order.", "The remaining notes are on the crystal's structure and ground state.", "The gap in r²SCAN is typically 20 to 30% too narrow, by our tests."], "caution": "Some of these results are doubtful; see the notes after them.", "structure": {"origin_choice": 2, "cell": {"a": 12.257, "b": 20.592, "c": 21.041}, "sites": [["Sr", "8a", 0.125, 0.125, 0.125], ["Sr", "8b", 0.125, 0.125, 0.625], ["Sr", "16g", 0.125, 0.125, 0.3733], ["Ga", "32h", 0.0858, 0.3037, 0.2498], ["Ga", "32h", 0.1235, 0.2627, 0.7505], ["S", "32h", 0.0011, 0, 0.9182], ["S", "32h", 0.0012, 0.2503, 0.6685], ["S", "32h", 0.0062, 0.3451, 0.499], ["S", "32h", 0.0149, 0.0773, 0.751]], "relaxed_in": "r²SCAN", "starting_structure": "a calculated one from the Materials Project"}, "values": {"sites": {"Sr1": {"Vzz_1e21_V_per_m2": 3.53, "asymmetry": 0.05, "isotope": "87Sr", "quadrupole_coupling_size_MHz": 26.0, "highest_NQR_line_MHz": 4.34}, "Sr2": {"Vzz_1e21_V_per_m2": 3.6, "asymmetry": 0.01, "isotope": "87Sr", "quadrupole_coupling_size_MHz": 26.6, "highest_NQR_line_MHz": 4.43}, "Sr3": {"Vzz_1e21_V_per_m2": 3.66, "asymmetry": 0.08, "isotope": "87Sr", "quadrupole_coupling_size_MHz": 27.0, "highest_NQR_line_MHz": 4.5}, "Ga1": {"Vzz_1e21_V_per_m2": -3.75, "asymmetry": 0.1, "Vzz_axis": "at 17° to its shortest bond (to S)", "isotope": "69Ga", "quadrupole_coupling_size_MHz": 15.5, "highest_NQR_line_MHz": 7.77}, "Ga2": {"Vzz_1e21_V_per_m2": -3.55, "asymmetry": 0.06, "Vzz_axis": "at 21° to its shortest bond (to S)", "isotope": "69Ga", "quadrupole_coupling_size_MHz": 14.7, "highest_NQR_line_MHz": 7.35}, "S1": {"Vzz_1e21_V_per_m2": -9.15, "asymmetry": 0.67, "isotope": "33S", "quadrupole_coupling_size_MHz": 15.3, "highest_NQR_line_MHz": 8.23}, "S2": {"Vzz_1e21_V_per_m2": -8.81, "asymmetry": 0.71, "isotope": "33S", "quadrupole_coupling_size_MHz": 14.8, "highest_NQR_line_MHz": 7.99}, "S3": {"Vzz_1e21_V_per_m2": 8.84, "asymmetry": 0.93, "isotope": "33S", "quadrupole_coupling_size_MHz": 14.8, "highest_NQR_line_MHz": 8.43}, "S4": {"Vzz_1e21_V_per_m2": 9.61, "asymmetry": 0.89, "isotope": "33S", "quadrupole_coupling_size_MHz": 16.1, "highest_NQR_line_MHz": 9.06}}}, "ground_state": {"method": "r²SCAN", "program": "dft", "energy_above_hull_meV_per_atom": 0, "magnetic_order": "none"}, "notes_on_the_results": {"notes": ["By Löwdin's projections, Ga1's p orbital along the axis of Vzz holds 0.57 electrons, and the two across it 0.55 each on average; Ga2's p orbital along the axis of Vzz holds 0.57 electrons, and the two across it 0.55 each on average. These counts move charge from anions to cations, so they compare only between sites with like neighbours, and to about 0.03 electron. In our tests an imbalance of under 0.2 electron followed the gradient poorly.", "Where the asymmetry is near 1, Vzz's sign and axis say little."]}, "run_times": {"this_property": ["r²SCAN single point with electric field gradients (56 atoms, 32 k-points): 34 s on 16 vCPUs (AMD EPYC).", "r²SCAN single point (56 atoms, 32 k-points): 55 s on 16 vCPUs (AMD EPYC).", "Together these used 24 vCPU-minutes."]}}